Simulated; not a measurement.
{"formula": "BaZnOTe", "space_group": "P6_3mc", "property": "infrared spectrum", "method": {"name": "r²SCAN+rVV10, from the harmonic vibrations at Γ and the Born charges, with the response to a field in r²SCAN", "program": "dft", "known_error": "In our tests of r²SCAN on 200 measured infrared and Raman lines of 41 crystals, half of the frequencies were within 1.6% and nine in ten within 7%, soft ones worst, but no intensity was compared with a measurement."}, "notes": ["By symmetry, the optical modes are 4E2, seen in Raman spectra alone; 3A1 + 3E1, seen in both Raman and infrared spectra; and 4B1, seen in neither.", "Only a few kinds of bond are examined in naming a mode's motion, so it may also stretch others.", "The lines are at their harmonic, transverse frequencies. Stability away from Γ wasn't calculated. Intensities are areas, averaged over directions and for a mole of the formula as it's written. A relative one has the largest as 100, and is null where symmetry forbids the line. Brackets give the direction of the field that is absorbed. Only the main shares of the kinetic energy are given.", "The values leave out spin–orbit coupling.", "The remaining notes are on the crystal's structure and ground state.", "The gap of an oxide of Zn, Cd, In or tetravalent Sn in r²SCAN+rVV10 is often half the real one.", "With spin–orbit coupling a gap in r²SCAN+rVV10 is usually too narrow, so it needn't be nearer the real one than the gap without."], "values": {"infrared_active_lines": 6, "strongest_line_cm-1": 281, "its_intensity_km_per_mol": 912, "total_intensity_km_per_mol": 1772, "highest_polar_longitudinal_frequency_cm-1": 579, "lines": [{"frequency_cm-1": 38, "symmetry": "E2", "relative_intensity": null, "raman_active": true, "kinetic_energy": "Ba 38%, Te 35%, Zn 23%"}, {"frequency_cm-1": 59, "symmetry": "E2", "relative_intensity": null, "raman_active": true, "kinetic_energy": "Ba 54%, Te 34%"}, {"frequency_cm-1": 69, "symmetry": "E1 (⊥ c)", "relative_intensity": 3, "raman_active": true, "kinetic_energy": "Ba 53%, Te 32%"}, {"frequency_cm-1": 76, "symmetry": "B1", "relative_intensity": null, "raman_active": false, "kinetic_energy": "Te 64%, Zn 24%"}, {"frequency_cm-1": 94, "symmetry": "B1", "relative_intensity": null, "raman_active": false, "kinetic_energy": "Ba 82%, Te 16%"}, {"frequency_cm-1": 96, "symmetry": "A1 (∥ c)", "relative_intensity": 8, "raman_active": true, "kinetic_energy": "Ba 53%, Te 46%"}, {"frequency_cm-1": 151, "symmetry": "E1 (⊥ c)", "relative_intensity": 27, "raman_active": true, "kinetic_energy": "Zn 69%, Te 31%", "motion": "stretches Zn–Te"}, {"frequency_cm-1": 152, "symmetry": "E2", "relative_intensity": null, "raman_active": true, "kinetic_energy": "Zn 68%, Te 31%", "motion": "stretches Zn–Te"}, {"frequency_cm-1": 172, "symmetry": "A1 (∥ c)", "relative_intensity": 0, "raman_active": true, "kinetic_energy": "Zn 65%, Te 17%", "motion": "shifts ZnO groups"}, {"frequency_cm-1": 174, "symmetry": "B1", "relative_intensity": null, "raman_active": false, "kinetic_energy": "Zn 61%, Te 20%", "motion": "shifts ZnO groups"}, {"frequency_cm-1": 281, "symmetry": "E1 (⊥ c)", "relative_intensity": 100, "raman_active": true, "kinetic_energy": "O 93%", "motion": "turns ZnO groups"}, {"frequency_cm-1": 284, "symmetry": "E2", "relative_intensity": null, "raman_active": true, "kinetic_energy": "O 93%", "motion": "turns ZnO groups"}, {"frequency_cm-1": 525, "symmetry": "A1 (∥ c)", "relative_intensity": 57, "raman_active": true, "kinetic_energy": "O 85%", "motion": "stretches Zn–O"}, {"frequency_cm-1": 579, "symmetry": "B1", "relative_intensity": null, "raman_active": false, "kinetic_energy": "O 86%", "motion": "stretches Zn–O"}]}, "structure": {"cell": {"a": 4.306, "c": 12.624}, "sites": [["Ba", "2b", "1/3", "2/3", 0], ["Zn", "2b", "1/3", "2/3", 0.3008], ["O", "2b", "1/3", "2/3", 0.4503], ["Te", "2a", 0, 0, 0.2207]], "relaxed_in": "r²SCAN+rVV10", "starting_structure": "a calculated one from the Open Quantum Materials Database"}, "ground_state": {"method": "r²SCAN+rVV10", "program": "dft", "energy_above_hull_meV_per_atom": 48, "magnetic_order": "none"}, "notes_on_the_results": {"notes": ["The Born charges, as means over directions and each element's atoms, are 2.81 for Ba, 1.99 for Zn, −2.68 for O and −2.12 for Te. A line's dipole needn't follow from the mean Born charges, since their principal values run from −2.51 to −1.35 for Te.", "The remaining notes are on the crystal's structure and ground state.", "The crystal's relaxation began in space group Cmc2_1 with 8 atoms in the primitive cell, and ended within 0.03 Å of the higher symmetry of space group P6_3mc.", "Another structure of this formula, one from Alexandria in space group P6_3mc too but with its atoms arranged differently, lies 14 meV per atom below the crystal."]}, "run_times": {"this_property": ["r²SCAN+rVV10 finite-difference Γ-point phonons with their ground state (8 atoms, 96 k-points): 52 s on 16 vCPUs (Intel Xeon).", "r²SCAN DFPT permittivity and Born charges with their ground state (8 atoms, 96 k-points, 400-point k-mesh for the density and further k-points of its own for the field's response): 63 s on 16 vCPUs (Intel Xeon).", "Together these used 31 vCPU-minutes."]}}